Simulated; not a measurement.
{"formula": "BaAg2Zn2", "space_group": "I4/mmm", "property": "relaxed structure and formation energy", "method": {"name": "r²SCAN", "program": "dft", "known_error": "On alloys and other crystals with few anions or none in our tests, it missed measured formation enthalpies by 0.05 eV per atom and volumes by 1.5% on average. Its competing phases and elements may have used any of our builds. Put on one zero, their energies agreed within 0.13 meV per atom in nine of ten, but about one magnetic run in fifty ended in another state."}, "notes": ["A learned potential took the relaxation's first steps, and DFT finished it. No distortion of lower symmetry was looked for, except any that an order of spins or orbitals brings, so the crystal may be unstable against one.", "The hull is built from a list of measured and predicted phases of these elements, in the same method. Most of those were relaxed by a learned potential and then loosely by DFT, which in a few left the potential's cell as it was.", "In our tests the cohesive energies of 22 transition metals missed by 0.4 eV per atom on average, and a compound carries its elements' errors in proportion.", "The states at the Fermi level are averaged over about 0.1 eV.", "The formation energy is relative to bcc Ba, fcc Ag and hcp Zn.", "Our list of phases has no other structure of this formula, so none was compared."], "structure": {"cell": {"a": 4.803, "c": 10.032}, "sites": [["Ba", "2a", 0, 0, 0], ["Ag", "4d", 0, 0.5, 0.25], ["Zn", "4e", 0, 0, 0.3689]], "relaxed_in": "r²SCAN", "before_relaxation": {"source": "a calculated one from the Alexandria database", "space_group": "I4/mmm", "cell": {"a": 4.848, "c": 10.208}, "sites": [["Ba", "2a", 0, 0, 0], ["Ag", "4d", 0, 0.5, 0.25], ["Zn", "4e", 0, 0, 0.3705]]}}, "values": {"formation_energy_eV_per_atom": -0.202, "energy_above_hull_meV_per_atom": 46, "cohesive_energy_eV_per_atom": 2.35, "band_gap_eV": 0.0, "states_at_fermi_level_per_eV_per_atom": 0.42, "unenhanced_sommerfeld_coefficient_mJ_per_K2_per_mol_of_atoms": 0.98, "density_g_per_cm3": 6.94, "volume_Å3_per_atom": 23.14, "magnetic_order": "none", "dimensions_of_bonding": 3, "is_polar": false, "nearest_neighbours_Å": {"Zn–Zn": 2.63, "Ag–Zn": 2.68, "Ba–Ag": 3.47}, "neighbours": {"Ba": "8 Ag at 3.47 Å and 10 Zn (8 at 3.64 and 2 at 3.70 Å)", "Ag": "4 Zn at 2.68 Å, 4 Ag at 3.40 Å and 4 Ba at 3.47 Å", "Zn": "1 Zn at 2.63 Å, 4 Ag at 2.68 Å and 5 Ba (4 at 3.64 and 1 at 3.70 Å)"}, "lowest_mixture_of_other_formulas": [{"formula": "BaAg2", "space_group": "P6/mmm", "share_of_atoms": 0.388, "formation_energy_eV_per_atom": -0.291, "structure_is_from": "the Materials Project"}, {"formula": "BaZn13", "space_group": "Fm-3c", "share_of_atoms": 0.329, "formation_energy_eV_per_atom": -0.216, "structure_is_from": "the Materials Project"}, {"formula": "BaAg3Zn2", "space_group": "Cmcm", "share_of_atoms": 0.282, "formation_energy_eV_per_atom": -0.225, "structure_is_from": "OQMD"}], "energy_above_that_mixture_meV_per_atom": 46}, "notes_on_the_results": {"notes": ["The BaAg₂ in the mixture lies 7 meV per atom below a measured form, which is in space group Imma (COD 2009180).", "The relaxed crystal is itself among the listed phases, one from Alexandria.", "No lower state came from starting with parallel spins."]}, "run_times": {"relaxation_and_ground_state": ["The learned potential PET-MAD, first guess at the structure, which DFT may not use (5 atoms): 10 s on 4 vCPUs (AMD EPYC).", "r²SCAN single point, 5 runs (5 atoms): from 4 s (75 k-points, spin-polarised) to 13 s (800 k-points) on 4 vCPUs (AMD EPYC), summing to 44 s.", "r²SCAN relaxation (5 atoms, 400 k-points, 5 steps): 12 s on 4 vCPUs (AMD EPYC).", "r²SCAN single point with band energies (5 atoms, 400 k-points, bands at 199 k-points): 19 s on 4 vCPUs (AMD EPYC).", "Together these used 5.7 vCPU-minutes."]}}